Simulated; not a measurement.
{"fragment": "COOH", "formula": "CHO2", "covered_by": "(CH3)3CN*, 3 in the cell, or 1.7 a nm²", "face": "Mo(110)", "about": "Part of a network of reactions for the thermal atomic layer deposition of Mo on itself. The slab was cut from the crystal at rev-vdW-DF2's lattice (a = 3.149 Å), and is 6.7 Å thick, with its lowest 50% of atoms held. In rev-vdW-DF2's tests of this slab with Cl, CO and an adatom, a finer k-mesh than the energies' moved an energy of adsorption by up to 0.03 eV (1.5%), a wider cell (where the site was the same) by 0.02 eV (0.8%), and more held layers by 0.02 eV (0.9%), where the percentages are of those energies' mean size. ", "method": "Plane-wave PAW DFT in our DFT code. rev-vdW-DF2 made the structures and vibrations, from starts that learned potentials proposed, and r²SCAN+rVV10, optB88-vdW and RPBE are single points on those structures. optB88-vdW is close kin to rev-vdW-DF2, so their agreement shows little. RPBE has no dispersion, so it binds large fragments too weakly, to the slab and to each other. A star marks what is adsorbed. Energies are electronic, with no zero-point energy unless they say so. PET-MAD ran with D3 dispersion. The slab is Mo100, with its lowest 50 atoms held, in a cell of 1.75 nm² by 25 Å, with a dipole correction. Its k-mesh is 2×2 shifted for structures and 3×3 for energies, which are extrapolated from a Gaussian smearing of 0.2 eV. Each energy had a search for lower electronic states. rev-vdW-DF2's also tested for a magnet, and the other methods have spin only where it found one. In a bond or a structure the slab's atoms are marked (s) and the layer's (l), and z is from the slab's highest atom under the layer alone. Atoms count as bonded within 1.22 times the sum of their covalent radii plus 0.1 Å, and hollows of different stacking aren't told apart. Wavenumbers are with the slab held still, so by the reduced mass the stretch of a bond to one of its atoms is too low, by up to about half where that atom is much the lighter. The layer is held still too, so the stretch of a heavy atom's bond to one of its light atoms can be several times too low. The layer's copies are spectators, and whatever the equation names is added to them. Every structure has that same count, which stay whole on the slab but are arranged anew, and its energy is taken against the layer alone, as its own search arranged it, which needn't be the lowest way. What is added can squeeze the spectators into the rest of a small cell, which can cost more than on a wide face at this coverage. Only a metal atom that is added, bare or in a complex, may bond to spectators, and not if one of its ligands is their like. Any other bond to one counts as another species, and so as another step. Whether such a layer would form, or last at a process's temperature, isn't tested here.", "the_layer_alone_in_rev-vdW-DF2": {"copies_by_their_bonds": {"N to 3 Mo": 3}}, "known_errors": ["Against 9 binding energies of H, O and small molecules on Ru, Rh and Ir, derived from measurements, the mean absolute error was 0.33 eV (29% of the mean size) in rev-vdW-DF2, 0.49 (43%) in r²SCAN+rVV10, 0.33 (29%) in optB88-vdW and 0.29 (25%) in RPBE. In rev-vdW-DF2, all of them were too strong. RPBE's error is mostly that of NH₃ and two alkanes, which it binds too weakly or not at all. In rev-vdW-DF2, 7 differences between them of over 0.2 eV (0.61 on average) were 25% off, and 100% had the right sign. So rev-vdW-DF2 missed our pass mark (0.2 eV and 25%, with differences under 50% off and 85% right in sign). Trends between faces are barely tested. No measured case had a halogen, a precursor or a large ligand, or was on Mo or a compound.", "That check is of clean faces. Among spectators only two values were checked, water's binding among O on Ru and CO's barrier to burning among O on Rh (with 0.44 of a layer, against the measured 0.5), and the mean absolute error was 0.18 eV (20% of the mean size) in rev-vdW-DF2, 0.33 (37%) in r²SCAN+rVV10, 0.18 (21%) in optB88-vdW and 0.27 (30%) in RPBE. These are too few for a pass.", "A lower arrangement may exist. A fragment that is no step's reactant has seldom had such a start.", "Of 161 random states and tops on covered faces, a search twice as long from another seed found one lower by over 0.1 eV for 29 (18%), by 1.12 eV at most, and only a higher one for 25. It found one for 1 of the 2 that had none.", "In 14 random cases with no spin in the narrower cells, VASP's r²SCAN+rVV10 gave the saddles' heights over their two ends within 0.008 eV of this program's on average (1.0% of their mean size), and 0.04 eV at worst."], "search": "The learned potential PET-MAD relaxed 73 starts, and then 32 changes to the lowest. Some were set aside, as it broke up (5 starts). Another learned potential relaxed the lowest again. DFT relaxed 4 of the proposed structures.", "reaction": "2 H2O(g) + CH4(g) → COOH* + 3.5 H2(g)", "its_energy_eV": {"covered": {"rev-vdW-DF2": 0.46, "r²SCAN+rVV10": 0.55, "optB88-vdW": 0.39, "RPBE": 1.44, "range": "1.05 eV, 148% of their mean size (0.16 eV without RPBE)", "signs": "agree"}, "clean": {"rev-vdW-DF2": 0.56, "r²SCAN+rVV10": 0.6, "optB88-vdW": 0.51, "RPBE": 1.54}}, "rise_from_the_clean_face_eV": {"rev-vdW-DF2": -0.1, "r²SCAN+rVV10": -0.05, "optB88-vdW": -0.13, "RPBE": -0.1, "range": "0.08 eV, of values near zero (0.08 eV without RPBE)", "signs": "agree"}, "in_rev-vdW-DF2": {"bonded": "O to 2 Mo; C to 2 Mo", "bonded_on_the_clean_face": "O to 3 Mo; C to 3 Mo", "bonds_to_the_slab_Å": {"O1–Mo(s)": [2.16, 2.2], "C2–Mo(s)": [2.12, 2.5]}, "own_bonds_Å": {"O1–C2": 1.36, "C2–O3": 1.37, "O3–H4": 0.98}, "bader_charge_e": -0.98, "bader_charges_e": {"O1": -1.11, "C2": 0.66, "O3": -1.07, "H4": 0.55}, "work_function_eV": {"the_layer_alone": 3.92, "with_it": 3.95}, "wavenumbers_cm-1": "68 154 217 263 309 400 524 645 973 1105 1261 3542", "to_the_nearest_spectators_Å": ["O3–H(l) 3.48", "O1–H(l) 3.75", "O1–H(l) 3.81"], "structure_Å": "O1 0.00 0.00 1.67; C2 0.30 -1.32 1.61; O3 0.83 -1.73 2.80; H4 0.96 -2.70 2.73; Mo(s) -1.42 0.31 0.02; Mo(s) 1.34 0.27 0.00; Mo(s) -0.55 -2.36 -0.03; H(l) 4.12 -0.61 2.70; H(l) -1.72 3.04 3.02; H(l) 2.76 2.35 2.83"}, "notes": ["Some of the clean face's values are from a cell of another width."], "run_times": ["a search for a fragment's layers with the learned potential PET-MAD (226 atoms): 4,236 s on 16 vCPUs (AMD EPYC).", "anneals by molecular dynamics, and relaxations with a learned potential, and not DFT (142 atoms): 165 s on one shared H100.", "relaxations with a learned potential, and not DFT, 2 runs (142 to 146 atoms): 2 s each on one shared H100.", "rev-vdW-DF2 relaxation of a slab in our DFT code, 8 runs (142 to 146 atoms): 279 to 1,493 s each on 16 vCPUs (AMD EPYC, Intel Xeon).", "rev-vdW-DF2 single point on a slab in our DFT code, with a search for lower electronic states, 2 runs (142 atoms): 83 to 881 s each on 16 vCPUs (AMD EPYC).", "a search for a fragment's poses with the learned potential PET-MAD (104 atoms): 553 s on 16 vCPUs (AMD EPYC).", "a search for a fragment's poses among spectators with the learned potential PET-MAD (146 atoms): 1,034 s on 16 vCPUs (AMD EPYC).", "r²SCAN+rVV10 single point on a slab in our DFT code, with a search for lower electronic states, 2 runs (142 to 146 atoms): 296 to 380 s each on 16 vCPUs (AMD EPYC).", "optB88-vdW single point on a slab in our DFT code, with a search for lower electronic states, 2 runs (142 to 146 atoms): 107 to 264 s each on 16 vCPUs (AMD EPYC, Intel Xeon).", "RPBE single point on a slab in our DFT code, with a search for lower electronic states, 2 runs (142 to 146 atoms): 97 to 100 s each on 16 vCPUs (AMD EPYC).", "a run of our DFT code that needed more memory (146 atoms): 1,205 s on 16 vCPUs (Intel Xeon).", "rev-vdW-DF2 single point on a slab in our DFT code, with a search for lower electronic states (146 atoms): 323 s on 32 vCPUs (AMD EPYC).", "rev-vdW-DF2 force constants of an adsorbate by finite differences in our DFT code (146 atoms): 1,659 s on 16 vCPUs (Intel Xeon)."]}